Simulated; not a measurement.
{"what": "The passage of one Nb atom through monolayer 1H-WSe₂ with one W vacancy.", "series": ["Metals through monolayer 1H-WSe₂ with one W vacancy (the metal changes)", "Nb through openings in monolayer 1H-WSe₂ (the opening changes)", "Nb through sheets with one metal vacancy (the sheet changes)"], "method": "Plane-wave PAW DFT in our DFT code, with a smooth cutoff about 450 eV, Gaussian smearing of 0.01 eV, a dipole correction and a search for lower electronic states at each minimum and top. Structures, and every value that names no other method, are from r²SCAN+rVV10 on Γ alone, at its own lattice constant. The values of HSE06+rVV10, rev-vdW-DF2, RPBE are single points at those structures, and not their own minima or saddles. HSE06's rVV10 has our DFT code's own fitted damping. RPBE has no dispersion. Each value under energies includes the change that r²SCAN+rVV10 gave on a Γ-centred 3×3 k-mesh. The periodic cell is neutral, with one guest, and the sheet free-standing, with no substrate, metal film or field. Energies are static, with no zero-point or thermal terms, and with collinear spin and no spin–orbit coupling.", "search": "The learned potential PET-MAD-S 1.6 proposed the structures: it dropped the atom on up to ten spots of each face (or of one, where they're alike) and put it at 16 random places in the sheet, all within 2.5 Å of the defect's middle. The minima and tops given here were then relaxed in r²SCAN+rVV10, with every atom free and the cell fixed, the tops by a climbing elastic band. The atom was also dropped into the widest channel, and straight over the potential's best landing, in r²SCAN+rVV10 itself. The path is the lowest over all those hops, which may be joined through copies by symmetry. Hops that looked far lower than the highest weren't climbed. No path was tried on which the atom stays behind in place of one of the sheet's, so a lower route may exist.", "lab_check": "The barriers are unchecked, as we found no measured one for a metal's passage through a known opening. Against related measurements, mostly on supported sheets or bulk crystals, r²SCAN+rVV10 missed two of our marks. Taking a top under the free atom's energy plus 0.3 eV as passable, it gave 4 of 5 reported outcomes (3 of them inferred with DFT's help), but not the only one that was blocked, Au at bilayer silica. For K on graphene it gave a binding 46% (0.46 eV) stronger, and a height just over 7% lower, than those on graphite, against marks of 25% and 7%. It met our marks on 6 bond lengths in graphene's holes (1.2% off on average; 4 are EXAFS fits of N-doped carbon powders) and on adatoms' sites and magnetism (5 of 6 right, but not Co's site).", "known_errors": "The search can miss a lower path or minimum. A second one, with other random starts and twice the effort, moved 5 of 58 random cases' barriers by over 0.1 eV: one down by 0.4 eV (53%), and four up by 8 to 14%. Another learned potential led DFT to a barrier over 0.1 eV lower in 2 of 27 (by 4 to 5%), and to such a deeper minimum in 1 of 28 (by 7% of its binding). Cells about twice as large moved 10 barriers by 0.05 eV on average (1.5% of their mean, but 45% of the smallest), and their binding energies by up to 7%, though the cases that depend most on the k-mesh weren't among them. In 4 cases VASP, on the same structures, differed by up to 0.02 eV in the barrier (at most 8%) and up to 0.13 eV in the binding energy (29% of that one).", "definitions": "A minimum counts if the guest has pulled none of the sheet's atoms from its place and lies within 3.3 Å of the defect's axis, or else only where no other was found. A landing is the lowest such one that an atom dropped from that side relaxed into, which can lie within the sheet, or at which the proposed paths stopped at over 2.2 Å from the middle on that side, if the way from there has the same top. A barrier is the path's top over that landing, so it leaves out the energy to get away again afterwards. The binding energy is the free atom's and the empty sheet's, less that of the deepest minimum that counts, which needn't lie on the path. A height is over the sheet's middle plane, as that lies about the atom. The solid metal is bcc Nb.", "empty_sheet": {"cell": "W26Se54", "unstrained_lattice_constant_A": 3.299, "faces_are_alike": false, "widest_straight_channel_radius_to_the_nuclei_A": 1.87, "cell_moment_muB": {"r²SCAN+rVV10": 0.0, "HSE06+rVV10": 0.0, "rev-vdW-DF2": 0.0, "RPBE": 0.0}, "highest_filled_and_lowest_empty_level_from_the_upper_vacuum_eV": {"r²SCAN+rVV10": [-5.15, -4.73], "HSE06+rVV10": [-5.41, -4.64]}, "about": "This is the lowest form that was found from starts near the plain cut. One whose atoms have hopped to other sites could be lower.", "largest_move_as_the_opening_relaxed_A": 0.28}, "free_atom_moment_muB": {"r²SCAN+rVV10": 5.0, "HSE06+rVV10": 5.0, "rev-vdW-DF2": 5.0, "RPBE": 5.0}, "outcome": "A trap lies on the path, out of which the atom has to climb about 7.9 eV in r²SCAN+rVV10, more than the barrier from above. On the way from below the atom meets a trap, out of which it has to climb about 7.9 eV in r²SCAN+rVV10, more than the barrier from that side. A negative barrier means that those single points put the top's structure under the landing's, so that they show no barrier at that structure. In r²SCAN+rVV10 the opening holds the atom 11.5 eV more tightly than the perfect sheet does, so getting away costs more than passing.", "energies": {"barrier_from_above_eV": {"r²SCAN+rVV10": 0.01, "HSE06+rVV10": -0.04, "rev-vdW-DF2": -0.02, "RPBE": 0.01}, "barrier_from_below_eV": {"r²SCAN+rVV10": 0.01, "HSE06+rVV10": -0.04, "rev-vdW-DF2": -0.02, "RPBE": 0.01}, "binding_energy_eV": {"r²SCAN+rVV10": 13.21, "HSE06+rVV10": 13.9, "rev-vdW-DF2": 13.33, "RPBE": 12.22}, "top_over_the_free_atom_eV": {"r²SCAN+rVV10": -5.36, "HSE06+rVV10": -5.61, "rev-vdW-DF2": -5.5, "RPBE": -4.53}, "top_over_the_deepest_minimum_eV": {"r²SCAN+rVV10": 7.84, "HSE06+rVV10": 8.29, "rev-vdW-DF2": 7.83, "RPBE": 7.69}, "deepest_minimum_over_the_solid_metal_eV": {"r²SCAN+rVV10": -6.44}, "top_over_the_solid_metal_eV": {"r²SCAN+rVV10": 1.4}, "deepest_minimum_over_an_adatom_on_the_perfect_sheet_eV": {"r²SCAN+rVV10": -11.51, "HSE06+rVV10": -12.14, "rev-vdW-DF2": -11.35, "RPBE": -10.99}, "top_over_an_adatom_on_the_perfect_sheet_eV": {"r²SCAN+rVV10": -3.67, "HSE06+rVV10": -3.84, "rev-vdW-DF2": -3.52, "RPBE": -3.3}}, "agreement": {"barrier_from_above": "The 4 functionals span 0.05 eV, and differ in sign.", "binding_energy": "The 4 functionals span 1.68 eV (13% of r²SCAN+rVV10's value), and agree on the sign.", "top_over_the_free_atom": "The 4 functionals span 1.08 eV (20% of r²SCAN+rVV10's value), and agree on the sign."}, "landing_from_above": {"height_A": 2.46, "nearest_neighbours_A": {"Se": [2.4, 2.41, 2.41]}, "guest_hirshfeld_moment_muB": 1.8, "guest_bader_charge_e": 1.23, "largest_move_of_a_sheet_atom_A": 0.6, "cell_moment_muB": {"r²SCAN+rVV10": 1.0, "HSE06+rVV10": 1.0, "rev-vdW-DF2": 1.0, "RPBE": 1.0}, "highest_filled_and_lowest_empty_level_from_the_upper_vacuum_eV": {"r²SCAN+rVV10": [-4.71, -4.4], "HSE06+rVV10": [-4.96, -4.27]}}, "landing_from_below": {"height_A": -2.46, "nearest_neighbours_A": {"Se": [2.4, 2.41, 2.41]}, "guest_hirshfeld_moment_muB": 1.8, "guest_bader_charge_e": 1.23, "largest_move_of_a_sheet_atom_A": 0.72, "cell_moment_muB": {"r²SCAN+rVV10": 1.0, "HSE06+rVV10": 1.0, "rev-vdW-DF2": 1.0, "RPBE": 1.0}, "highest_filled_and_lowest_empty_level_from_the_upper_vacuum_eV": {"r²SCAN+rVV10": [-4.95, -4.63], "HSE06+rVV10": [-5.2, -4.51]}}, "deepest_minimum": {"height_A": 0.0, "nearest_neighbours_A": {"Se": [2.57, 2.57, 2.58, 2.58, 2.58, 2.58], "W": [3.29, 3.3, 3.31, 3.32, 3.35, 3.35]}, "guest_hirshfeld_moment_muB": 0.07, "guest_bader_charge_e": 1.5, "largest_move_of_a_sheet_atom_A": 0.32, "cell_moment_muB": {"r²SCAN+rVV10": 1.0, "HSE06+rVV10": 1.0, "rev-vdW-DF2": 1.0, "RPBE": 1.0}, "about_the_moments": "On the finer k-mesh r²SCAN+rVV10 gives the cell 0.56 μB, so these moments, and the splitting of any levels, come partly from the coarser one.", "highest_filled_and_lowest_empty_level_from_the_upper_vacuum_eV": {"r²SCAN+rVV10": [-5.34, -5.23], "HSE06+rVV10": [-5.56, -5.29]}}, "top_of_the_path": {"height_A": -2.24, "nearest_neighbours_A": {"Se": [2.4, 2.4, 2.41]}, "guest_hirshfeld_moment_muB": 1.72, "guest_bader_charge_e": 1.26, "largest_move_of_a_sheet_atom_A": 0.72, "cell_moment_muB": {"r²SCAN+rVV10": 1.0, "HSE06+rVV10": 1.0, "rev-vdW-DF2": 1.0, "RPBE": 1.0}, "highest_filled_and_lowest_empty_level_from_the_upper_vacuum_eV": {"r²SCAN+rVV10": [-4.94, -4.63], "HSE06+rVV10": [-5.19, -4.48]}, "energy_of_bending_the_sheet_alone_eV": 1.07}, "path": {"about": "From above to below, in r²SCAN+rVV10, without the finer mesh. Energies count from the landing from above, and the images' include the smearing's entropy.", "steps": [{"minimum_eV": 0.0, "height_A": 2.46, "nearest_neighbours_A": {"Se": [2.4, 2.41, 2.41]}}, {"hop": "climbed", "top_eV": 0.01, "images_height_A": [2.46, 2.24, 1.35, 0.54, 0.1, 0.0], "images_eV": [0.0, 0.01, -1.16, -5.82, -7.71, -7.93], "images_cell_moment_muB": [1.0, 1.0, 1.0, 1.0, 1.0, 1.0]}, {"minimum_eV": -7.93, "height_A": 0.0, "nearest_neighbours_A": {"Se": [2.57, 2.57, 2.58, 2.58, 2.58, 2.58], "W": [3.29, 3.3, 3.31, 3.32, 3.35, 3.35]}}, {"hop": "climbed", "top_eV": 0.01, "images_height_A": [0.0, -0.13, -0.5, -1.32, -2.24, -2.46], "images_eV": [-7.93, -7.62, -5.98, -1.33, 0.01, 0.0], "images_cell_moment_muB": [1.0, 1.0, 1.0, 1.0, 1.0, 1.0]}, {"minimum_eV": 0.0, "height_A": -2.46, "nearest_neighbours_A": {"Se": [2.4, 2.41, 2.41]}}], "crosses_this_far_from_the_axis_A": 0.0}, "structures": {"about": "Cartesian positions in Å, from r²SCAN+rVV10, of the guest and of 24 of the sheet's atoms about its way.", "cell": [[14.846, 8.572, 0.0], [-14.846, 8.572, 0.0], [0.0, 0.0, 17.0]], "empty": ["W 3.34 -0.06 0.00", "Se -3.28 1.87 1.69", "Se -3.23 1.89 -1.60", "Se 1.62 -0.92 1.52", "Se 1.77 -1.02 -1.77", "W -1.61 2.90 0.11", "Se 0.00 2.09 1.87", "Se 0.00 1.78 -1.42", "Se -1.64 4.77 -1.61", "W 1.61 2.90 0.11", "Se 3.28 1.87 1.69", "Se 3.23 1.90 -1.60", "Se 1.64 4.77 -1.61", "W -1.73 -2.85 -0.11", "Se 0.00 -3.72 1.54", "Se 0.00 -3.79 -1.74", "W 1.73 -2.85 -0.12", "Se 3.31 -3.81 1.62", "Se -3.31 -3.81 1.62", "Se -4.99 -0.98 1.66", "Se -4.99 -0.96 -1.69", "W -3.34 -0.06 0.00", "Se -1.63 -0.92 1.52", "Se -1.76 -1.02 -1.76"], "landing_from_above": ["Nb 0.00 -0.03 2.63", "W 3.41 0.00 0.06", "Se -3.34 1.93 1.69", "Se -3.27 1.89 -1.63", "Se 2.02 -1.14 1.91", "Se 1.62 -0.92 -1.38", "W -1.69 2.92 0.05", "Se 0.00 2.26 1.89", "Se 0.00 1.84 -1.42", "Se -1.65 4.76 -1.67", "W 1.69 2.92 0.05", "Se 3.34 1.93 1.70", "Se 3.27 1.88 -1.62", "Se 1.65 4.75 -1.66", "W -1.75 -2.90 0.02", "Se 0.00 -3.80 1.65", "Se 0.00 -3.73 -1.63", "W 1.75 -2.90 0.03", "Se 3.39 -3.90 1.67", "Se -3.39 -3.90 1.67", "Se -5.08 -0.98 1.68", "Se -4.97 -0.96 -1.68", "W -3.42 0.00 0.05", "Se -2.01 -1.14 1.90", "Se -1.64 -0.93 -1.41"], "landing_from_below": ["Nb -0.02 0.01 -2.62", "W 3.37 0.00 -0.05", "Se -3.23 1.87 1.63", "Se -3.30 1.90 -1.65", "Se 1.59 -0.92 1.42", "Se 1.96 -1.13 -1.90", "W -1.64 2.97 -0.03", "Se 0.02 1.87 1.39", "Se 0.02 2.31 -1.91", "Se -1.69 4.88 -1.67", "W 1.71 2.96 -0.05", "Se 3.27 1.89 1.63", "Se 3.34 1.93 -1.70", "Se 1.69 4.89 -1.68", "W -1.71 -2.96 -0.05", "Se 0.00 -3.77 1.63", "Se 0.00 -3.86 -1.70", "W 1.69 -2.92 -0.05", "Se 3.30 -3.80 1.66", "Se -3.31 -3.82 1.67", "Se -4.97 -0.97 1.68", "Se -5.07 -0.98 -1.67", "W -3.39 -0.06 -0.03", "Se -1.61 -0.95 1.39", "Se -1.99 -1.18 -1.91"], "deepest_minimum": ["Nb 0.00 0.02 0.00", "W 3.31 0.00 0.00", "Se -3.30 1.90 1.66", "Se -3.30 1.90 -1.66", "Se 1.68 -0.97 1.68", "Se 1.68 -0.97 -1.68", "W -1.65 2.87 0.00", "Se 0.00 1.95 1.69", "Se 0.00 1.95 -1.69", "Se -1.65 4.77 -1.67", "W 1.65 2.86 0.00", "Se 3.30 1.90 1.67", "Se 3.30 1.90 -1.67", "Se 1.65 4.77 -1.66", "W -1.68 -2.88 0.00", "Se 0.00 -3.80 1.66", "Se 0.00 -3.80 -1.66", "W 1.68 -2.87 0.00", "Se 3.32 -3.82 1.67", "Se -3.32 -3.82 1.68", "Se -4.96 -0.95 1.67", "Se -4.96 -0.95 -1.67", "W -3.32 0.00 0.00", "Se -1.68 -0.97 1.68", "Se -1.68 -0.97 -1.68"], "top_of_the_path": ["Nb -0.03 -0.01 -2.42", "W 3.39 -0.01 -0.04", "Se -3.23 1.85 1.61", "Se -3.30 1.92 -1.67", "Se 1.62 -0.93 1.42", "Se 2.01 -1.16 -1.90", "W -1.65 2.97 -0.02", "Se 0.01 1.92 1.46", "Se 0.02 2.33 -1.88", "Se -1.69 4.89 -1.66", "W 1.70 2.97 -0.03", "Se 3.26 1.88 1.63", "Se 3.33 1.93 -1.68", "Se 1.69 4.89 -1.66", "W -1.71 -2.95 -0.10", "Se -0.01 -3.75 1.60", "Se 0.01 -3.87 -1.72", "W 1.70 -2.93 -0.07", "Se 3.29 -3.80 1.66", "Se -3.30 -3.81 1.65", "Se -4.96 -0.97 1.66", "Se -5.10 -0.98 -1.69", "W -3.40 -0.06 -0.07", "Se -1.57 -0.92 1.29", "Se -2.07 -1.21 -1.98"]}, "run_times": ["relaxation with r²SCAN+rVV10 in our DFT code (3 atoms): 8 s on 8 vCPUs (AMD EPYC).", "starting structures, relaxed by the learned potential PET-MAD-S 1.6 (80 atoms): 45 s on 4 vCPUs (AMD EPYC).", "r²SCAN+rVV10 relaxations in our DFT code, with searches for lower electronic states, 29 runs (80 to 81 atoms): 159 to 2,694 s each on 16 vCPUs (AMD EPYC, Intel Xeon).", "a search for resting places and paths, by the learned potential PET-MAD-S 1.6 (81 atoms): 143 s on 8 vCPUs (AMD EPYC).", "r²SCAN+rVV10 climbing elastic band in our DFT code, with a search for lower electronic states at its top, 2 runs (81 atoms): 2,041 to 2,729 s each on 16 vCPUs (Intel Xeon).", "single points in our DFT code, with searches for lower electronic states, by r²SCAN+rVV10, rev-vdW-DF2, RPBE, 6 runs (1 to 81 atoms): 61 to 2,039 s each on 16 vCPUs (AMD EPYC, Intel Xeon).", "HSE06+rVV10 single point in our DFT code, started from r²SCAN+rVV10's, with searches for lower electronic states, 4 runs (81 atoms): 46 to 83 s each on one H100.", "single points in our DFT code, with searches for lower electronic states, by r²SCAN+rVV10 (80 atoms): 269 s on 16 vCPUs (Intel Xeon).", "HSE06+rVV10 single point in our DFT code, started from r²SCAN+rVV10's, with searches for lower electronic states, 2 runs (1 to 80 atoms): 25 to 51 s each on one H200.", "r²SCAN+rVV10 relaxation of the solid metal in our DFT code (1 atoms): 9 s on 8 vCPUs (AMD EPYC)."]}